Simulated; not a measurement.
{"formula": "C14H28CoNa2O20", "space_group": "P-1", "property": "relaxed structure and formation energy", "method": {"name": "r²SCAN+U+rVV10 (U = 2.3 eV on Co)", "program": "dft", "known_error": "On molecular and organic crystals with hydrogen in our tests, none with a Hubbard U, it put 14 formation energies 0.1 eV per atom below their measured enthalpies, and made volumes 5% too small, on average. Its competing phases and elements may have used any of our builds. Put on one zero, their energies agreed within 0.13 meV per atom in nine of ten, but about one magnetic run in fifty ended in another state."}, "notes": ["The hull is built from a list of measured and predicted phases of these elements, in the same method. Most of those were relaxed by a learned potential and then loosely by DFT, which in a few left the potential's cell as it was.", "The energies of the metals with a U, and of O₂, F₂ and Cl₂, each have a shift that is fitted to measured formation enthalpies.", "The formation energy leaves out zero-point energy, which matters with so much hydrogen.", "An organic compound can lie far above the hull and still keep, since its bonds change only over high barriers.", "The groups are judged by their atoms' distances, and leave out bonds to metals.", "A label such as H1 counts that element's sites, in the structure's order.", "The formation energy is relative to bcc Na, Co's fitted energy, H₂ molecules, graphite and O₂'s fitted energy.", "Our list of phases has no other structure of this formula, so none was compared.", "In our tests on oxides, the gap in r²SCAN with a U missed measured ones by 0.5 eV on average, and was about as often too wide as too narrow.", "r²SCAN+U+rVV10 can choose the wrong magnetic order, or give one to a crystal that really has none."], "caution": "Some of these results are doubtful; see the notes after them.", "values": {"formation_energy_eV_per_atom": -0.925, "energy_above_hull_meV_per_atom": 73, "band_gap_eV": 2.93, "gap_is_direct": false, "least_direct_gap_eV": 2.98, "density_g_per_cm3": 1.85, "volume_Å3_per_atom": 8.58, "magnetic_order": "ferromagnetic", "kind_of_order_is_decided_in_this_method": false, "net_moment_μB_per_formula_unit": 3.0, "covalent_groups_of_non_metals_per_formula_unit": {"H2O": 12, "C14H4O8": 1}, "dimensions_of_bonding": 2, "is_polar": false, "nearest_neighbours_Å": {"H–O": 0.98, "H–C": 1.08, "C–O": 1.25, "C–C": 1.38, "Co–O": 2.05, "Na–O": 2.31}, "neighbours": {"Na": "6 O at 2.31 to 2.47 Å", "Co": "6 O (2 at 2.05, 2 at 2.10 and 2 at 2.12 Å) [CoO₆ octahedron]", "H1, H2, H9, H10 and H13": "1 O at 0.98 to 1.00 Å, facing 1 O at 1.65 to 1.74 Å (O–H···O 162 to 170°)", "H3, H4, H5, H6, H8, H11 and H14": "1 O at 0.98 to 0.99 Å, facing 1 O at 1.76 to 1.92 Å (O–H···O 147 to 175°)", "H7 and H12": "1 C at 1.08 Å", "C1 and C7": "2 O at 1.25 to 1.28 Å (125° apart) and 1 C at 1.50 Å", "C2, C3 and C5": "3 C at 1.38 to 1.50 Å", "C4 and C6": "1 H at 1.08 Å and 2 C at 1.38 to 1.40 Å (C–C–C 121°)", "O1": "1 C at 1.28 Å and 1 Co at 2.10 Å (C–O–Co 130°)", "O2 and O10": "1 C at 1.25 to 1.26 Å", "O3": "2 H at 0.98 Å (103° apart)", "O4 and O6": "2 H at 0.99 to 1.00 Å (103 to 109° apart), 1 Co at 2.05 to 2.12 Å and 1 Na at 2.38 to 2.45 Å", "O5, O7 and O9": "2 H at 0.98 to 0.99 Å (101 to 109° apart) and 1 Na at 2.31 to 2.47 Å", "O8": "1 C at 1.27 Å and 1 Na at 2.38 Å"}, "shortest_distances_of_other_pairs_Å": {"Na–Co": 3.33}, "lowest_mixture_of_other_formulas": [{"formula": "Na2CO3·10H2O", "space_group": "Cc", "share_of_atoms": 0.554, "formation_energy_eV_per_atom": -1.232, "structure_is_from": "the Materials Project"}, {"formula": "H2O", "space_group": "R-3", "share_of_atoms": 0.185, "formation_energy_eV_per_atom": -1.085, "structure_is_from": "the Materials Project"}, {"formula": "C", "share_of_atoms": 0.185}, {"formula": "CoCO3", "space_group": "R-3c", "share_of_atoms": 0.077, "formation_energy_eV_per_atom": -1.506, "structure_is_from": "the Materials Project"}], "energy_above_that_mixture_meV_per_atom": 73}, "structure": {"cell": {"a": 6.968, "b": 8.064, "c": 10.861, "alpha": 71.93, "beta": 75.85, "gamma": 78.42}, "sites": [["Na", "2i", 0.4343, 0.9205, 0.801], ["Co", "1a", 0, 0, 0], ["H", "2i", 0.0382, 0.8347, 0.8188], ["H", "2i", 0.0956, 0.7026, 0.9549], ["H", "2i", 0.1538, 0.1572, 0.3281], ["H", "2i", 0.1773, 0.9826, 0.293], ["H", "2i", 0.173, 0.157, 0.6782], ["H", "2i", 0.1708, 0.0175, 0.6129], ["H", "2i", 0.2397, 0.5991, 0.7218], ["H", "2i", 0.2736, 0.3861, 0.0628], ["H", "2i", 0.3129, 0.1346, 1.004], ["H", "2i", 0.3347, 0.9363, 0.08], ["H", "2i", 0.341, 0.2045, 0.4417], ["H", "2i", 0.3929, 0.7361, 0.4889], ["H", "2i", 0.3727, 0.3573, 0.3063], ["H", "2i", 0.4569, 0.3593, 0.949], ["C", "2i", 0.016, 0.625, 0.1892], ["C", "2i", 0.0338, 0.4819, 0.6702], ["C", "2i", 0.0455, 0.5381, 0.4329], ["C", "2i", 0.1829, 0.5849, 0.6417], ["C", "2i", 0.2105, 0.6317, 0.4082], ["C", "2i", 0.27, 0.661, 0.5107], ["C", "2i", 0.3408, 0.6862, 0.2746], ["O", "2i", 0.0057, 0.2091, 0.8263], ["O", "2i", 0.0601, 0.5516, 0.0984], ["O", "2i", 0.0758, 0.0803, 0.3116], ["O", "2i", 0.1178, 0.8168, 0.8872], ["O", "2i", 0.2611, 0.0916, 0.6188], ["O", "2i", 0.2891, 0.0184, 1.0009], ["O", "2i", 0.3695, 0.23, 0.3455], ["O", "2i", 0.3854, 0.8415, 0.2346], ["O", "2i", 0.3844, 0.3, 0.0369], ["O", "2i", 0.4038, 0.5723, 0.2119]], "relaxed_in": "r²SCAN+U+rVV10 (U = 2.3 eV on Co)", "before_relaxation": {"source": "a measured one from the Crystallography Open Database", "space_group": "P-1", "cell": {"a": 7.137, "b": 8.158, "c": 11.032, "alpha": 71.34, "beta": 75.44, "gamma": 78.58}, "sites": [["Na", "2i", 0.4377, 0.9208, 0.8025], ["Co", "1a", 0, 0, 0], ["H", "2i", 0.057, 0.8373, 0.8242], ["H", "2i", 0.1001, 0.7158, 0.9463], ["H", "2i", 0.121, 0.1547, 0.3293], ["H", "2i", 0.1565, 0.9978, 0.2927], ["H", "2i", 0.1883, 0.1631, 0.6607], ["H", "2i", 0.1919, 0.0204, 0.6195], ["H", "2i", 0.2282, 0.5949, 0.7086], ["H", "2i", 0.287, 0.3765, 0.0599], ["H", "2i", 0.3107, 0.1244, 0.9945], ["H", "2i", 0.3237, 0.9488, 0.0723], ["H", "2i", 0.3617, 0.2059, 0.4267], ["H", "2i", 0.3697, 0.7261, 0.4909], ["H", "2i", 0.3737, 0.3459, 0.3039], ["H", "2i", 0.4511, 0.3528, 0.9579], ["C", "2i", 0.0163, 0.6285, 0.1902], ["C", "2i", 0.0346, 0.4779, 0.6691], ["C", "2i", 0.0444, 0.5393, 0.4335], ["C", "2i", 0.1832, 0.5783, 0.6399], ["C", "2i", 0.2075, 0.632, 0.4081], ["C", "2i", 0.2686, 0.6561, 0.5095], ["C", "2i", 0.3352, 0.691, 0.2742], ["O", "2i", 0.0071, 0.2067, 0.8268], ["O", "2i", 0.0614, 0.5543, 0.1019], ["O", "2i", 0.0653, 0.0818, 0.3136], ["O", "2i", 0.1191, 0.8193, 0.8891], ["O", "2i", 0.2723, 0.0918, 0.6187], ["O", "2i", 0.2845, 0.0192, 0.9997], ["O", "2i", 0.373, 0.2318, 0.3406], ["O", "2i", 0.3744, 0.8467, 0.2351], ["O", "2i", 0.3855, 0.3002, 0.0361], ["O", "2i", 0.3993, 0.5795, 0.2128]]}}, "measured": ["Measured at 110 K: a = 7.137 Å, b = 8.158 Å, c = 11.032 Å, α = 71.34°, β = 75.44° and γ = 78.58° (Koner and Goldberg, CrystEngComm, 2009; COD 7200445). The relaxed volume is 4.6% smaller. In the measured cell, the relaxed fractional coordinates put every atom but H within 0.09 Å of its measured place, and every H within 0.24 Å. A measured place of H is often rough, above all where it was found with X-rays, which hardly see H and put it too near the atom that it is bonded to."], "notes_on_the_results": {"notes": ["DFT reaches this structure both by itself and after a learned potential has taken the relaxation's first steps. No distortion of lower symmetry was looked for, except any that an order of spins or orbitals brings, so the crystal may be unstable against one.", "Another state ties with parallel spins, which are shown by convention.", "The lowest orders that were compared lie within 1 meV per magnetic atom of each other, so in this method the crystal would order only below about 10 K, if at all, unless other pairs of spins couple more strongly.", "Through its 6 O, Na shares an edge with 1 Co. Through its 6 O, Co shares edges with 2 Na. That count leaves out C.", "The strongest bonds, judged by their lengths, form layers and separate H₂O groups, and the shortest contact between those is H–O at 1.68 Å. Between atoms other than H it is O–O at 2.65 Å.", "The magnetic order is undecided, since the lowest states are too close to rank with confidence.", "Occupations of the d shells' natural orbitals, out of 1 for each spin, with U = 2.3 eV on Co: Co, majority 1.00 × 4, 0.99 and minority 1.00, 0.99, 0.12, 0.10, 0.03.", "The electrons with a U may settle in several states, and this is the lowest that a search found in this cell.", "The band gap runs from the top of the valence bands at the zone-boundary point k = (0, 0.5, 0) in the majority spin to the bottom of the conduction bands at the zone-boundary point k = (0.5, 0, 0) in the other. The least direct gap within one spin lies at the zone-boundary point k = (0, 0.5, 0). Here k is in the reciprocal axes of the conventional cell."]}, "run_times": {"relaxation_and_ground_state": ["The learned potential PET-OMat, first guess at the structure, which DFT may not use (65 atoms): 32 s on 4 vCPUs (AMD EPYC).", "r²SCAN+U+rVV10 single point, 22 runs: from 10 s (65 atoms, 18 k-points, light settings) to 38 s (65 atoms, 18 k-points, spin-polarised) on 16 vCPUs (AMD EPYC), summing to 8.4 min.", "r²SCAN+U+rVV10 search for the lowest filling of the orbitals, 3 runs (65 atoms, 6 k-points, spin-polarised, light settings): 31 s to 4.7 min each on 16 vCPUs (AMD EPYC), summing to 7.6 min.", "r²SCAN+U+rVV10 relaxation, 4 runs (spin-polarised): from 44 s (65 atoms, 12 k-points, 11 steps) to 1.9 min (130 atoms, 36 k-points, 2 steps) on 16 vCPUs (AMD EPYC), summing to 5.0 min.", "r²SCAN+U+rVV10 single point with band energies, 3 runs (65 atoms, 72 k-points, spin-polarised): from 55 s (bands at 15 k-points) to 79 s (bands at 110 k-points) on 16 vCPUs (AMD EPYC), summing to 3.5 min.", "Together these used 6.6 vCPU-hours."]}}